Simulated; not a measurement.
{"material": "amorphous SiO₂ on InGaP₂", "family": "amorphous insulators on silicon, germanium and other cubic channels", "design": {"channel": "InGaP2", "host": "Si", "guest": null, "share": 0.4, "nitrogen": 0}, "what": "one periodic stack of amorphous SiO₂ and InGaP₂(001), with two interfaces", "formula": "Ga24In24O110P40Si49", "method": "A stack is periodic, with two abrupt interfaces on InGaP₂(001), and has no native oxide, interlayer, hydrogen or fixed charge. Both of the channel's faces end in Ga and In. The insulator has just enough extra anions to take the electrons of the faces' cut bonds. The channel is an unstrained, ordered cell of eight atoms, and not a random alloy. The insulator was melted and quenched between the faces by the learned potential PET-MAD, with every mass set to 25 u, under restraints that keep the channel whole, its back bonds free of anions, the anions apart and the film unpolarised. Then r²SCAN relaxed it for up to about eight steps at one k-point, with the channel's inner planes held, and lined up the two sides by the potentials at their atoms. The insulator's edges are medians over 6 cells of the glass alone, which PET-MAD quenched and r²SCAN relaxed. They are from PBE0 with 1/ε∞ of exact exchange, in one snapshot of PET-MAD's zero-point and 300 K vibrations. The channel's edges are HSE06's at r²SCAN's lattice, with the valence edge raised as spin–orbit coupling raises r²SCAN's. The code is our DFT code, but for the channel's lattice and spin–orbit shift and the glass's ε∞, which are VASP's.", "check_against_measurements": {"summary": "This method failed its check, against internal photoemission from one group on 12 channels and photoemission from seven groups on silicon. Between channels, a change in the insulator's conduction edge over the channel's valence edge was 0.68 eV off (root mean square), where 0.5 was allowed and predicting no change gives 0.70. A change of insulator was 0.69 eV off for electrons, against 0.64, and 0.87 for holes, against 0.92. Without silica, both were about twice as far off as predicting no change. Against internal photoemission, the conduction edges of insulators other than silica lay 0.5 eV too low on silicon, on average, and 0.5 eV too high on germanium. Barriers for holes were 0.7 eV too high on average, and Al₂O₃'s and HfO₂'s on silicon 0.9 to 2.3 eV too high. Nine of the alloy channels weren't compared, SiGe among them. The channel's gap, which the barrier for electrons subtracts, is unchecked, as are the density, the permittivity and the bonds.", "properties": {}}, "caveats": ["The potential feels no long-range field, and it sets where the ions near the interface end up, and so the interface's dipole. Melting eight pairs again in r²SCAN moved their mean barriers by up to 0.7 eV, and the standard errors leave that out.", "A stack has a gap if r²SCAN gives it over 0.3 eV at its one k-point. The others are averaged in, and the mean is unsound if they are the majority.", "By our own rule, a cell is partly crystallised if its cations' strongest Bragg peak is over half a perfect crystal's. Glassy ones have 0.15 to 0.4 of it, and some lie between.", "The hybrid's gaps of these glasses can miss those of real films by about 2 eV either way. Silica's is 9.9 eV against a measured 8.9 (Afanas'ev and Stesmans, 2000)."], "this_stack": {"electron_barrier_ev": 4.141, "hole_barrier_ev": 3.947, "r2scan_gap_at_one_k_point_ev": 0.224}, "mean_of_all_stacks": {"electron_barrier_ev": 3.939, "hole_barrier_ev": 4.15, "percent_with_a_gap": 90.0}, "partly_crystallised": false, "strongest_bragg_peak_of_the_cations": 0.214, "mean_atom_of_the_channel_faces": {"bonds_to_insulator_anions": 2.125, "bonds_to_insulator_cations": 0.188, "bonds_along_the_face": 0.0, "share_with_under_four_bonds": 0.125}, "largest_force_left_ev_angstrom": 0.122, "quench_ps": 13.8, "structure_from_learned_potential": {"lattice_angstrom": [[11.355, 0.0, 0.0], [0.0, 11.355, 0.0], [0.0, 0.0, 33.784]], "sites_fractional": [["Ga", 0.007, 0.0033, 0.4055], ["In", 0.245, 0.2499, 0.4154], ["Ga", 0.996, 0.4746, 0.4192], ["In", 0.2628, 0.7784, 0.4319], ["Ga", 0.5095, 0.0125, 0.4248], ["In", 0.7299, 0.2424, 0.4178], ["Ga", 0.5281, 0.5167, 0.421], ["In", 0.7477, 0.7478, 0.4064], ["P", 0.116, 0.3753, 0.374], ["P", 0.3974, 0.1316, 0.3797], ["P", 0.1258, 0.8636, 0.3766], ["P", 0.3889, 0.6422, 0.3847], ["P", 0.6136, 0.3807, 0.3749], ["P", 0.8763, 0.1307, 0.3752], ["P", 0.6057, 0.8843, 0.3778], ["P", 0.8973, 0.6189, 0.3762], ["Ga", 0.9992, 0.2519, 0.3344], ["In", 0.2571, 0.003, 0.337], ["Ga", 0.0039, 0.7471, 0.3348], ["In", 0.2577, 0.5113, 0.3386], ["Ga", 0.5017, 0.2546, 0.3348], ["In", 0.7474, 0.0004, 0.3344], ["Ga", 0.4944, 0.7526, 0.3365], ["In", 0.7545, 0.5008, 0.335], ["P", 0.1144, 0.125, 0.2941], ["P", 0.3856, 0.375, 0.2941], ["P", 0.1144, 0.625, 0.2941], ["P", 0.3856, 0.875, 0.2941], ["P", 0.6144, 0.125, 0.2941], ["P", 0.8856, 0.375, 0.2941], ["P", 0.6144, 0.625, 0.2941], ["P", 0.8856, 0.875, 0.2941], ["Ga", 0.0, 0.0, 0.2521], ["In", 0.25, 0.25, 0.2521], ["Ga", 0.0, 0.5, 0.2521], ["In", 0.25, 0.75, 0.2521], ["Ga", 0.5, 0.0, 0.2521], ["In", 0.75, 0.25, 0.2521], ["Ga", 0.5, 0.5, 0.2521], ["In", 0.75, 0.75, 0.2521], ["P", 0.1144, 0.375, 0.2101], ["P", 0.3856, 0.125, 0.2101], ["P", 0.1144, 0.875, 0.2101], ["P", 0.3856, 0.625, 0.2101], ["P", 0.6144, 0.375, 0.2101], ["P", 0.8856, 0.125, 0.2101], ["P", 0.6144, 0.875, 0.2101], ["P", 0.8856, 0.625, 0.2101], ["Ga", 0.0, 0.25, 0.1681], ["In", 0.25, 0.0, 0.1681], ["Ga", 0.0, 0.75, 0.1681], ["In", 0.25, 0.5, 0.1681], ["Ga", 0.5, 0.25, 0.1681], ["In", 0.75, 0.0, 0.1681], ["Ga", 0.5, 0.75, 0.1681], ["In", 0.75, 0.5, 0.1681], ["P", 0.1144, 0.125, 0.126], ["P", 0.3856, 0.375, 0.126], ["P", 0.1144, 0.625, 0.126], ["P", 0.3856, 0.875, 0.126], ["P", 0.6144, 0.125, 0.126], ["P", 0.8856, 0.375, 0.126], ["P", 0.6144, 0.625, 0.126], ["P", 0.8856, 0.875, 0.126], ["Ga", 0.0058, 0.9952, 0.0829], ["In", 0.2339, 0.2649, 0.0849], ["Ga", 0.9975, 0.5063, 0.0801], ["In", 0.2451, 0.7544, 0.0828], ["Ga", 0.5038, 0.9953, 0.0862], ["In", 0.7621, 0.2446, 0.0835], ["Ga", 0.508, 0.4967, 0.0855], ["In", 0.7521, 0.7479, 0.0837], ["P", 0.1198, 0.3922, 0.0344], ["P", 0.3687, 0.1161, 0.0535], ["P", 0.1025, 0.8596, 0.0356], ["P", 0.3962, 0.6291, 0.0468], ["P", 0.6295, 0.3778, 0.0431], ["P", 0.9137, 0.1345, 0.0426], ["P", 0.6253, 0.8819, 0.0409], ["P", 0.8628, 0.6156, 0.0349], ["Ga", 0.0398, 0.2408, 0.9901], ["In", 0.2264, 0.0193, 0.0065], ["Ga", 0.9232, 0.7666, 0.99], ["In", 0.2864, 0.5028, 0.9983], ["Ga", 0.486, 0.2482, 0.0204], ["In", 0.7614, 0.023, 0.0044], ["Ga", 0.5207, 0.7329, 0.0035], ["In", 0.7225, 0.4928, 0.9821], ["Si", 0.0314, 0.9078, 0.5979], ["O", 0.5233, 0.6522, 0.8949], ["O", 0.0842, 0.8357, 0.5613], ["Si", 0.6167, 0.7752, 0.6995], ["Si", 0.2867, 0.5707, 0.6842], ["Si", 0.9053, 0.0704, 0.7624], ["O", 0.2961, 0.8644, 0.6783], ["Si", 0.8429, 0.6234, 0.9104], ["O", 0.0175, 0.1756, 0.4972], ["O", 0.8475, 0.3274, 0.5153], ["O", 0.8769, 0.378, 0.4379], ["Si", 0.8372, 0.5018, 0.621], ["O", 0.5972, 0.6925, 0.8209], ["Si", 0.6476, 0.8283, 0.5419], ["O", 0.5988, 0.1653, 0.5272], ["O", 0.9081, 0.8542, 0.6278], ["O", 0.401, 0.0044, 0.9323], ["O", 0.6909, 0.7062, 0.5232], ["Si", 0.3062, 0.2372, 0.7962], ["O", 0.7314, 0.8731, 0.5776], ["O", 0.3754, 0.8619, 0.6093], ["O", 0.0912, 0.6281, 0.531], ["O", 0.3026, 0.2122, 0.641], ["Si", 0.4744, 0.3457, 0.9406], ["Si", 0.0639, 0.7211, 0.7128], ["O", 0.5404, 0.1721, 0.6292], ["O", 0.7673, 0.6683, 0.8719], ["Si", 0.7293, 0.7344, 0.8313], ["O", 0.7845, 0.9607, 0.9035], ["O", 0.2706, 0.5043, 0.5052], ["O", 0.6044, 0.6474, 0.7194], ["Si", 0.7051, 0.3965, 0.6602], ["O", 0.5699, 0.079, 0.7721], ["Si", 0.5312, 0.3879, 0.8023], ["O", 0.4135, 0.0263, 0.7204], ["O", 0.6217, 0.2799, 0.8077], ["O", 0.2992, 0.88, 0.8296], ["O", 0.1399, 0.0512, 0.8396], ["O", 0.7081, 0.4393, 0.6129], ["O", 0.7456, 0.7836, 0.6774], ["O", 0.1709, 0.7184, 0.8693], ["O", 0.0831, 0.8562, 0.6997], ["Si", 0.3441, 0.3963, 0.4853], ["Si", 0.2845, 0.0746, 0.7331], ["O", 0.6419, 0.0852, 0.4525], ["O", 0.4133, 0.4398, 0.4463], ["O", 0.3645, 0.9361, 0.5343], ["O", 0.561, 0.9038, 0.8879], ["O", 0.9646, 0.2336, 0.5692], ["Si", 0.7346, 0.6552, 0.4815], ["Si", 0.0334, 0.3594, 0.5756], ["O", 0.4083, 0.1187, 0.4909], ["O", 0.6336, 0.6242, 0.4459], ["O", 0.5242, 0.1322, 0.9848], ["Si", 0.6752, 0.0738, 0.5013], ["Si", 0.2984, 0.7669, 0.8583], ["O", 0.0056, 0.1459, 0.7869], ["O", 0.1968, 0.0621, 0.6954], ["Si", 0.2547, 0.0061, 0.8152], ["O", 0.8969, 0.9235, 0.9716], ["O", 0.4382, 0.3378, 0.5161], ["O", 0.1795, 0.27, 0.8148], ["O", 0.1476, 0.3461, 0.6034], ["O", 0.9771, 0.6289, 0.8925], ["O", 0.7417, 0.0499, 0.6279], ["Si", 0.6617, 0.1427, 0.8024], ["Si", 0.0346, 0.7486, 0.8748], ["O", 0.1676, 0.1558, 0.977], ["Si", 0.9137, 0.9524, 0.9232], ["O", 0.592, 0.4422, 0.6844], ["O", 0.6115, 0.1151, 0.917], ["O", 0.5967, 0.8776, 0.7318], ["O", 0.9071, 0.0786, 0.7159], ["O", 0.1194, 0.1169, 0.4273], ["O", 0.8095, 0.1017, 0.5152], ["O", 0.2941, 0.2089, 0.7487], ["O", 0.0745, 0.403, 0.5321], ["O", 0.9905, 0.299, 0.9426], ["O", 0.1772, 0.6353, 0.7066], ["Si", 0.1646, 0.7485, 0.5316], ["Si", 0.4841, 0.1154, 0.9395], ["Si", 0.7964, 0.3988, 0.4785], ["O", 0.7238, 0.2572, 0.6639], ["Si", 0.2639, 0.3509, 0.6308], ["O", 0.5676, 0.5973, 0.9704], ["O", 0.2488, 0.2995, 0.4718], ["O", 0.5599, 0.4559, 0.7611], ["O", 0.623, 0.071, 0.6943], ["Si", 0.3325, 0.9982, 0.4934], ["O", 0.4995, 0.818, 0.9595], ["O", 0.8013, 0.5343, 0.4915], ["O", 0.3501, 0.8093, 0.9001], ["O", 0.9614, 0.6807, 0.6813], ["O", 0.9712, 0.0806, 0.9192], ["O", 0.6415, 0.9369, 0.5104], ["O", 0.8037, 0.24, 0.8994], ["O", 0.7984, 0.4995, 0.9278], ["Si", 0.076, 0.1762, 0.8267], ["Si", 0.5512, 0.0141, 0.7308], ["O", 0.4159, 0.3629, 0.9849], ["O", 0.8318, 0.6447, 0.6186], ["O", 0.3966, 0.5433, 0.7133], ["O", 0.4036, 0.1674, 0.5684], ["O", 0.5194, 0.7918, 0.6647], ["O", 0.0169, 0.7214, 0.7574], ["O", 0.8141, 0.7157, 0.793], ["O", 0.6724, 0.3442, 0.465], ["Si", 0.4581, 0.8772, 0.9194], ["O", 0.0048, 0.8562, 0.9054], ["Si", 0.0781, 0.0732, 0.4722], ["O", 0.397, 0.3424, 0.8013], ["O", 0.9921, 0.7907, 0.8318], ["O", 0.3931, 0.3689, 0.6078], ["Si", 0.8142, 0.9553, 0.6039], ["O", 0.3501, 0.1145, 0.8178], ["O", 0.1953, 0.0293, 0.4944], ["O", 0.0046, 0.2336, 0.8633], ["O", 0.9338, 0.0018, 0.5815], ["O", 0.8322, 0.4635, 0.6684], ["O", 0.6557, 0.0816, 0.8454], ["O", 0.2901, 0.7284, 0.5539], ["O", 0.2293, 0.992, 0.7679], ["O", 0.2425, 0.4479, 0.6647], ["O", 0.945, 0.4551, 0.5952], ["O", 0.4503, 0.4588, 0.9151], ["Si", 0.8589, 0.734, 0.6546], ["Si", 0.3871, 0.8272, 0.5637], ["Si", 0.9454, 0.2172, 0.9066], ["Si", 0.507, 0.6185, 0.848], ["O", 0.4164, 0.2299, 0.9218], ["Si", 0.1739, 0.9365, 0.6757], ["O", 0.5208, 0.7886, 0.5573], ["O", 0.6199, 0.3313, 0.9434], ["O", 0.8386, 0.7153, 0.9474], ["Si", 0.6799, 0.9631, 0.8703], ["Si", 0.5367, 0.5218, 0.7202], ["O", 0.9853, 0.9731, 0.4585], ["Si", 0.3839, 0.7916, 0.6507], ["Si", 0.467, 0.5905, 0.9338], ["O", 0.788, 0.1284, 0.7831], ["O", 0.3402, 0.6156, 0.9536], ["Si", 0.7054, 0.2149, 0.9326], ["O", 0.1928, 0.7922, 0.4871], ["O", 0.7684, 0.1737, 0.9722], ["O", 0.7288, 0.8746, 0.8367], ["Si", 0.1265, 0.5105, 0.5062], ["O", 0.3349, 0.6572, 0.6489], ["O", 0.0781, 0.523, 0.4615], ["O", 0.1262, 0.9476, 0.6297], ["O", 0.9149, 0.929, 0.7756], ["Si", 0.4613, 0.202, 0.5264], ["Si", 0.6571, 0.1366, 0.6547], ["O", 0.5344, 0.4821, 0.8382], ["Si", 0.908, 0.2039, 0.5258], ["O", 0.8135, 0.7556, 0.4615], ["Si", 0.9339, 0.7951, 0.7884], ["Si", 0.4193, 0.2249, 0.6122], ["O", 0.382, 0.9301, 0.4525], ["O", 0.3739, 0.662, 0.8379]]}, "structure_after_r2scan": {"lattice_angstrom": [[11.355, 0.0, 0.0], [0.0, 11.355, 0.0], [0.0, 0.0, 33.784]], "sites_fractional": [["Ga", 0.0028, 0.9991, 0.4056], ["In", 0.2366, 0.244, 0.4148], ["Ga", 0.9897, 0.4709, 0.4189], ["In", 0.2573, 0.7652, 0.4318], ["Ga", 0.5009, 0.0041, 0.4249], ["In", 0.7241, 0.237, 0.4174], ["Ga", 0.5576, 0.4811, 0.4388], ["In", 0.7459, 0.7423, 0.4109], ["P", 0.112, 0.3739, 0.3736], ["P", 0.3924, 0.1268, 0.38], ["P", 0.1212, 0.8595, 0.3772], ["P", 0.3909, 0.6327, 0.3869], ["P", 0.6033, 0.3772, 0.3774], ["P", 0.8741, 0.1279, 0.3754], ["P", 0.604, 0.8762, 0.3799], ["P", 0.8928, 0.617, 0.3768], ["Ga", 0.997, 0.2495, 0.334], ["In", 0.2525, 0.9978, 0.3371], ["Ga", 0.0012, 0.7455, 0.3346], ["In", 0.2591, 0.5135, 0.3395], ["Ga", 0.497, 0.25, 0.335], ["In", 0.7431, 0.9952, 0.3353], ["Ga", 0.4869, 0.7458, 0.3379], ["In", 0.7486, 0.4966, 0.3361], ["P", 0.1144, 0.125, 0.2941], ["P", 0.3856, 0.375, 0.2941], ["P", 0.1144, 0.625, 0.2941], ["P", 0.3856, 0.875, 0.2941], ["P", 0.6144, 0.125, 0.2941], ["P", 0.8856, 0.375, 0.2941], ["P", 0.6144, 0.625, 0.2941], ["P", 0.8856, 0.875, 0.2941], ["Ga", 0.0, 0.0, 0.2521], ["In", 0.25, 0.25, 0.2521], ["Ga", 0.0, 0.5, 0.2521], ["In", 0.25, 0.75, 0.2521], ["Ga", 0.5, 0.0, 0.2521], ["In", 0.75, 0.25, 0.2521], ["Ga", 0.5, 0.5, 0.2521], ["In", 0.75, 0.75, 0.2521], ["P", 0.1144, 0.375, 0.2101], ["P", 0.3856, 0.125, 0.2101], ["P", 0.1144, 0.875, 0.2101], ["P", 0.3856, 0.625, 0.2101], ["P", 0.6144, 0.375, 0.2101], ["P", 0.8856, 0.125, 0.2101], ["P", 0.6144, 0.875, 0.2101], ["P", 0.8856, 0.625, 0.2101], ["Ga", 0.0, 0.25, 0.1681], ["In", 0.25, 0.0, 0.1681], ["Ga", 0.0, 0.75, 0.1681], ["In", 0.25, 0.5, 0.1681], ["Ga", 0.5, 0.25, 0.1681], ["In", 0.75, 0.0, 0.1681], ["Ga", 0.5, 0.75, 0.1681], ["In", 0.75, 0.5, 0.1681], ["P", 0.1144, 0.125, 0.126], ["P", 0.3856, 0.375, 0.126], ["P", 0.1144, 0.625, 0.126], ["P", 0.3856, 0.875, 0.126], ["P", 0.6144, 0.125, 0.126], ["P", 0.8856, 0.375, 0.126], ["P", 0.6144, 0.625, 0.126], ["P", 0.8856, 0.875, 0.126], ["Ga", 0.0088, 0.9923, 0.083], ["In", 0.2314, 0.2677, 0.0854], ["Ga", 0.9968, 0.5041, 0.0803], ["In", 0.2436, 0.757, 0.0833], ["Ga", 0.5057, 0.9921, 0.0867], ["In", 0.7593, 0.2447, 0.0825], ["Ga", 0.5061, 0.4951, 0.0849], ["In", 0.7506, 0.7475, 0.0826], ["P", 0.1097, 0.3859, 0.0348], ["P", 0.3634, 0.1102, 0.0581], ["P", 0.0978, 0.8552, 0.0378], ["P", 0.3888, 0.6239, 0.0475], ["P", 0.6112, 0.3618, 0.0415], ["P", 0.9076, 0.127, 0.0422], ["P", 0.6146, 0.873, 0.0397], ["P", 0.8455, 0.5984, 0.034], ["Ga", 0.0301, 0.227, 0.9916], ["In", 0.2257, 0.0128, 0.0105], ["Ga", 0.8638, 0.7288, 0.9828], ["In", 0.275, 0.4967, 0.0001], ["Ga", 0.4669, 0.2301, 0.0169], ["In", 0.7584, 0.0086, 0.0059], ["Ga", 0.5019, 0.7267, 0.0008], ["In", 0.6916, 0.4686, 0.9809], ["Si", 0.9976, 0.8895, 0.5967], ["O", 0.5045, 0.6295, 0.8935], ["O", 0.0549, 0.8256, 0.5593], ["Si", 0.588, 0.7445, 0.7028], ["Si", 0.258, 0.5468, 0.6826], ["Si", 0.8782, 0.0376, 0.7598], ["O", 0.2667, 0.8439, 0.6718], ["Si", 0.8061, 0.5884, 0.9065], ["O", 0.0077, 0.1602, 0.5004], ["O", 0.8201, 0.2977, 0.5101], ["O", 0.8644, 0.3767, 0.4379], ["Si", 0.8075, 0.4746, 0.6251], ["O", 0.5638, 0.6637, 0.8186], ["Si", 0.6272, 0.8164, 0.5409], ["O", 0.5916, 0.1549, 0.5279], ["O", 0.8715, 0.8288, 0.6264], ["O", 0.365, 0.9893, 0.9223], ["O", 0.7055, 0.7062, 0.5276], ["Si", 0.2774, 0.1981, 0.7992], ["O", 0.683, 0.8713, 0.5812], ["O", 0.3797, 0.8313, 0.6073], ["O", 0.067, 0.6188, 0.5303], ["O", 0.2787, 0.1902, 0.6399], ["Si", 0.4402, 0.3306, 0.9388], ["Si", 0.0357, 0.6964, 0.7111], ["O", 0.5191, 0.16, 0.6349], ["O", 0.7365, 0.6091, 0.8651], ["Si", 0.6998, 0.6943, 0.8283], ["O", 0.7568, 0.9423, 0.9045], ["O", 0.2473, 0.4815, 0.5154], ["O", 0.5759, 0.6164, 0.7228], ["Si", 0.6783, 0.3682, 0.6651], ["O", 0.533, 0.047, 0.7754], ["Si", 0.5014, 0.3536, 0.8039], ["O", 0.3803, 0.9853, 0.7236], ["O", 0.5973, 0.2491, 0.8078], ["O", 0.2611, 0.8393, 0.8276], ["O", 0.1034, 0.0121, 0.8405], ["O", 0.6853, 0.4, 0.6167], ["O", 0.7156, 0.7556, 0.6799], ["O", 0.1415, 0.6876, 0.8728], ["O", 0.0596, 0.8309, 0.6992], ["Si", 0.3395, 0.3989, 0.4909], ["Si", 0.2533, 0.0421, 0.7343], ["O", 0.6336, 0.083, 0.4531], ["O", 0.4162, 0.482, 0.462], ["O", 0.3531, 0.9248, 0.5352], ["O", 0.5369, 0.881, 0.886], ["O", 0.9339, 0.2204, 0.5696], ["Si", 0.7493, 0.6504, 0.4865], ["Si", 0.0061, 0.3436, 0.5769], ["O", 0.3993, 0.1099, 0.4927], ["O", 0.6455, 0.618, 0.4521], ["O", 0.4646, 0.1104, 0.9802], ["Si", 0.6627, 0.0602, 0.5013], ["Si", 0.2679, 0.7321, 0.8585], ["O", 0.9658, 0.1149, 0.7899], ["O", 0.1716, 0.0373, 0.6952], ["Si", 0.217, 0.9677, 0.8153], ["O", 0.8684, 0.8882, 0.9709], ["O", 0.4311, 0.3282, 0.52], ["O", 0.1493, 0.2308, 0.8169], ["O", 0.1273, 0.3246, 0.6006], ["O", 0.9444, 0.6034, 0.8942], ["O", 0.7179, 0.0319, 0.6338], ["Si", 0.6369, 0.1118, 0.8005], ["Si", 0.0042, 0.7184, 0.8743], ["O", 0.1655, 0.152, 0.982], ["Si", 0.886, 0.9255, 0.923], ["O", 0.5602, 0.4143, 0.6862], ["O", 0.5755, 0.1008, 0.9146], ["O", 0.5697, 0.8463, 0.7355], ["O", 0.8965, 0.0404, 0.7146], ["O", 0.112, 0.1143, 0.4296], ["O", 0.798, 0.0764, 0.5159], ["O", 0.2695, 0.1744, 0.7514], ["O", 0.0359, 0.3957, 0.5335], ["O", 0.968, 0.2738, 0.9447], ["O", 0.1484, 0.6103, 0.705], ["Si", 0.1397, 0.7398, 0.5299], ["Si", 0.443, 0.1009, 0.9334], ["Si", 0.7901, 0.3976, 0.4792], ["O", 0.7001, 0.2315, 0.6737], ["Si", 0.2396, 0.3284, 0.6297], ["O", 0.5453, 0.5868, 0.969], ["O", 0.2596, 0.3025, 0.4693], ["O", 0.5175, 0.4229, 0.7623], ["O", 0.5881, 0.0418, 0.6978], ["Si", 0.3242, 0.9887, 0.4943], ["O", 0.4704, 0.8181, 0.9589], ["O", 0.8098, 0.5255, 0.4979], ["O", 0.3287, 0.7808, 0.8981], ["O", 0.9339, 0.6589, 0.679], ["O", 0.9432, 0.0544, 0.9258], ["O", 0.6219, 0.924, 0.5088], ["O", 0.7781, 0.2131, 0.9036], ["O", 0.7766, 0.467, 0.9286], ["Si", 0.0426, 0.1397, 0.8282], ["Si", 0.5183, 0.9805, 0.7339], ["O", 0.3909, 0.3483, 0.9843], ["O", 0.7926, 0.6164, 0.6202], ["O", 0.3653, 0.5197, 0.7129], ["O", 0.3982, 0.1513, 0.5702], ["O", 0.4885, 0.7616, 0.6692], ["O", 0.9877, 0.6941, 0.7555], ["O", 0.7832, 0.684, 0.7897], ["O", 0.656, 0.3674, 0.4649], ["Si", 0.4296, 0.8619, 0.9161], ["O", 0.9732, 0.8303, 0.9034], ["Si", 0.0703, 0.063, 0.4733], ["O", 0.3702, 0.3004, 0.8072], ["O", 0.964, 0.75, 0.8304], ["O", 0.3719, 0.3509, 0.6096], ["Si", 0.7806, 0.9386, 0.6065], ["O", 0.3156, 0.0724, 0.8199], ["O", 0.187, 0.0202, 0.4958], ["O", 0.977, 0.1969, 0.8663], ["O", 0.8981, 0.9843, 0.583], ["O", 0.8002, 0.4439, 0.6731], ["O", 0.6475, 0.0485, 0.8433], ["O", 0.2625, 0.7204, 0.554], ["O", 0.1898, 0.9614, 0.7681], ["O", 0.2129, 0.4233, 0.6639], ["O", 0.9223, 0.4326, 0.6017], ["O", 0.4137, 0.4475, 0.9157], ["Si", 0.8256, 0.7098, 0.6545], ["Si", 0.3721, 0.8068, 0.5609], ["Si", 0.9195, 0.1894, 0.9099], ["Si", 0.4796, 0.5877, 0.8475], ["O", 0.3805, 0.2202, 0.9172], ["Si", 0.1439, 0.9146, 0.6741], ["O", 0.4995, 0.7585, 0.5472], ["O", 0.5856, 0.3139, 0.9418], ["O", 0.78, 0.6919, 0.9394], ["Si", 0.66, 0.9307, 0.8691], ["Si", 0.5034, 0.4935, 0.7216], ["O", 0.9778, 0.9652, 0.4582], ["Si", 0.3607, 0.7651, 0.649], ["Si", 0.4426, 0.5782, 0.9332], ["O", 0.7527, 0.097, 0.7753], ["O", 0.3207, 0.6113, 0.9551], ["Si", 0.6697, 0.1937, 0.9332], ["O", 0.1751, 0.7812, 0.4859], ["O", 0.7157, 0.1576, 0.9762], ["O", 0.7123, 0.8298, 0.8409], ["Si", 0.1059, 0.4965, 0.509], ["O", 0.3074, 0.632, 0.6473], ["O", 0.0734, 0.504, 0.4627], ["O", 0.0903, 0.9282, 0.6291], ["O", 0.8821, 0.8992, 0.7779], ["Si", 0.4534, 0.1912, 0.5283], ["Si", 0.6316, 0.1145, 0.6608], ["O", 0.5093, 0.4505, 0.8392], ["Si", 0.89, 0.1839, 0.5255], ["O", 0.8291, 0.7449, 0.4643], ["Si", 0.9038, 0.7639, 0.7871], ["Si", 0.4014, 0.208, 0.6142], ["O", 0.3738, 0.9227, 0.4534], ["O", 0.343, 0.6242, 0.8396]]}, "definitions": "The barrier for holes is the channel's valence edge less the insulator's, and that for electrons is the insulator's conduction edge less the channel's. By our own rule, the glass's valence edge passes over one filled level for every 20 anions, which in oxides usually puts it 0.2 to 0.7 eV under the highest, and with nitrogen can put it further. Its conduction edge passes over up to as many empty levels that are spread over fewer than ten atoms.", "run_times": ["r²SCAN and HSE06 on the channel's crystal in our DFT code (8 atoms): 85 s on 16 vCPUs (Intel Xeon).", "melt, quench and vibrations of the glass with PET-MAD, 6 runs (117 atoms): 2,438 to 2,602 s each on 4 vCPUs (AMD EPYC).", "r²SCAN relaxation of the glass in our DFT code, 6 runs (117 atoms): 114 to 294 s each on 16 vCPUs (AMD EPYC, Intel Xeon).", "levels of the glass in our DFT code, once with HSE06 and twice with dielectric-dependent PBE0, 6 runs (117 atoms): 205 to 374 s each on 16 vCPUs (AMD EPYC, Intel Xeon).", "melt and quench of the insulator on the channel with PET-MAD, 10 runs (247 atoms): 461 to 1,534 s each on 16 vCPUs (AMD EPYC, Intel Xeon).", "r²SCAN relaxation of the stack in our DFT code, 10 runs (247 atoms): 119 to 558 s each on 16 vCPUs (AMD EPYC, Intel Xeon)."]}